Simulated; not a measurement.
{"formula": "Gd3Fe4CmO12", "space_group": "Pm", "property": "refractive index and optical absorption", "method": {"name": "r²SCAN+U by independent particles, moved to HSE06's gap, without excitons, local fields, phonons or spin–orbit coupling", "program": "dft", "known_error": "We have no test on magnets, and in our tests on 54 other crystals with direct gaps over 1.2 eV, it missed the refractive index measured below the gap by 3% on average."}, "notes": ["Spin–orbit coupling, which is left out, narrows the band gap by an estimated 0.48 eV, and may move the onsets by as much. A solar cell's efficiency could be far from this one.", "The onsets share the error of HSE06's gap. We have no test on such magnets, and in our tests on four magnetic dioxides of actinides HSE06 missed the measured gap by 0.3 eV on average.", "Coordinates of k are in the reciprocal axes of the conventional cell.", "The remaining notes are on the crystal's structure and ground state.", "Nearly all the compounds of Cm from which the hull is built are copies of like elements' compounds, so a missing competing phase is likelier than usual.", "In our tests on oxides, the gap in r²SCAN with a U missed measured ones by 0.5 eV on average, and was about as often too wide as too narrow.", "With spin–orbit coupling a gap in r²SCAN+U is usually too narrow, so it needn't be nearer the real one than the gap without.", "r²SCAN+U can choose the wrong magnetic order, or give one to a crystal that really has none."], "caution": "The crystal's structure or ground state is in some doubt; see the notes after the results.", "values": {"refractive_index_at_long_wavelengths": 2.24, "electronic_permittivity": 5.0, "refractive_index_at_589_nm": 2.32, "refractive_index_at_589_nm_by_polarisation": {"along b": 2.3, "at 4° from a": 2.32, "nearly perpendicular to the ab plane": 2.34}, "birefringence_at_long_wavelengths": 0.036, "birefringence_at_589_nm": 0.042, "abbe_number": 19, "onset_of_direct_absorption_at_1_per_μm_eV": 3.71, "onset_above_band_gap_eV": 0.06, "onset_of_direct_absorption_at_10_per_μm_eV": 3.92, "direct_absorption_at_589_nm_per_μm": 0, "efficiency_of_an_ideal_solar_cell_0.5_μm_thick_by_direct_absorption_percent": 0.6}, "structure": {"cell": {"a": 5.366, "b": 7.704, "c": 5.622, "beta": 89.95}, "sites": [["Gd", "1a", 0, 0, 0], ["Gd", "1a", 0.4674, 0, 0.5018], ["Gd", "1b", 0.5, 0.5, 0.6269], ["Fe", "2c", 0.4835, 0.2486, 0.064], ["Fe", "2c", 0.9832, 0.249, 0.5634], ["Cm", "1b", 0.9675, 0.5, 0.1238], ["O", "1a", 0.5879, 0, 0.0999], ["O", "1a", 0.8801, 0, 0.5979], ["O", "1b", 0.0867, 0.5, 0.5356], ["O", "1b", 0.3877, 0.5, 0.03], ["O", "2c", 0.1811, 0.1951, 0.2635], ["O", "2c", 0.2845, 0.1953, 0.7646], ["O", "2c", 0.679, 0.3023, 0.3667], ["O", "2c", 0.7835, 0.3003, 0.8622]], "relaxed_in": "r²SCAN+U (U = 2.5 eV on Fe)", "starting_structure": "a guess, made by putting other elements into another crystal's structure, with its cell estimated from like compounds, by learned potentials and a fit to DFT's volumes"}, "ground_state": {"method": "r²SCAN+U", "program": "dft", "energy_above_hull_meV_per_atom": 1, "magnetic_order": "ferrimagnetic", "kind_of_order_is_decided_in_this_method": false}, "notes_on_the_results": {"notes": ["Every transition is moved up by 1.06 eV, which makes the least direct gap 3.65 eV, as in HSE06. That is also its band gap, to within 0.02 eV.", "The transition across r²SCAN+U's least direct gap, at the zone-boundary point k = (0.5, 0.5, 0), is weak: its Kane energy 2|p|²/m is 0.25 eV, as a mean over polarisations. The first transition at that point whose mean Kane energy is 1 eV or more lies 1.31 eV higher.", "Some polarisation reaches 1 per μm at 3.65 eV, and at 3.78 eV all of them do, a spread of 0.13 eV. The first polarisation lies at 18° from c and the last at 7° from a, 77° apart.", "Up to 11 eV, the mean ε₂, smoothed by 0.1 eV, has peaks of 3.2 at 4.2 eV, 7.3 at 5.2 eV and 5.2 at 10.2 eV.", "In a magnet one shift for all transitions is crude, and those within an ion's own shell, which colour many such crystals, are missing. Its magnetic order, with its orbitals, has less symmetry than the given structure, and so adds to any difference between polarisations. Domains, or warmth, would average that part out. If p, d or f levels of Cm form a band edge, spin–orbit coupling mixes them, which can brighten a weak or forbidden transition, though not one that parity forbids, and can shrink the spread between polarisations. r²SCAN+U misplaces the f levels of Gd and Cm, so the transitions from or to them are unreliable.", "The remaining notes are on the crystal's structure and ground state.", "The magnetic order is undecided, since the lowest states are too close to rank with confidence."]}, "run_times": {"this_property": ["HSE06 single point with band energies (20 atoms, 32 k-points, bands at 1 k-point, spin-polarised): 8.3 min on 16 vCPUs (Intel Xeon).", "r²SCAN+U single point with independent-particle optics, 2 runs (20 atoms, 168 k-points, spin-polarised): 4.2 min (1 k-point for the optics, 98 empty bands) and 29 min (122 empty bands, k·p interpolation between the k-points) on 16 vCPUs (Intel Xeon).", "Together these used 11 vCPU-hours."]}}